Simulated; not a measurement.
{"formula": "BaSiF6", "space_group": "R-3m", "property": "point defect", "of": {"defect": "B on Si's site"}, "method": {"name": "HSE06 supercell at one k-point, with the atoms held where r²SCAN left them after a search in PBEsol, and corrected for its size", "program": "VASP 6.6.1, with our DFT code for the band gap and the permittivities, and pydefect 0.10.1 for the correction", "known_error": "Only two deep acceptors' levels were checked, which were 0.06 and 0.13 eV deeper than measured."}, "notes": ["Charges from +1 to −1 were calculated, in a supercell of 64 atoms whose images lie 9.5 Å apart. There, at one mean-value k-point, away from Γ, VASP relaxed eleven defect structures with PBEsol, and then, with r²SCAN, the best at each charge that the defect held. A relaxation stops, often at its first step in the second functional, once it is predicted to gain under 4 meV more in the first or 8 meV in the second, and that gain is counted. One that runs out of steps may have up to 50 meV left. The size correction (after Kumagai and Oba) uses a static permittivity of 7.1 to 7.4 by axis.", "The remaining notes are on the crystal's structure and ground state.", "The gap of a halide in r²SCAN is typically 25 to 35% too narrow, by our tests."], "caution": "Some of these results are doubtful; see the notes after them.", "values": {"stable_charges": null, "transition_levels": null}, "structure": {"cell": {"a": 7.199, "c": 6.981}, "sites": [["Ba", "3a", 0, 0, 0], ["Si", "3b", 0, 0, 0.5], ["F", "18h", 0.1099, 0.8901, 0.643]], "relaxed_in": "r²SCAN", "starting_structure": "a measured one from the Crystallography Open Database"}, "ground_state": {"method": "r²SCAN", "program": "our DFT code", "energy_above_hull_meV_per_atom": 0, "magnetic_order": "none"}, "notes_on_the_results": {"notes": ["VASP then ran HSE06 on three of the defect's structures and on the perfect cell, with the atoms held. Those are the states that were stable in r²SCAN or might become so, and the hybrid hasn't tested any other charge. The valence-band top is the perfect cell's highest level, moved by r²SCAN's step from its k-point to the true top, and the gap of 10.2 eV is HSE06's by our DFT code.", "Its levels in HSE06 aren't settled, since not every run finished soundly.", "Counting from the valence-band top, the study from r²SCAN's energies, in the same gap, has (+1/0) at 1.05 eV; (0/−1) at 2.49 eV.", "These further numbers aren't settled. By HSE06's own states, at +1 and −1, (+1/−1) lies 1.50 eV above the valence-band top."]}, "run_times": {"this_property": ["Our DFT code, r²SCAN single point (8 atoms, 100 k-points): 5 s on 4 vCPUs (AMD EPYC).", "Our DFT code, HSE06 single point (8 atoms, 54 k-points): 10 s on 16 vCPUs (AMD EPYC).", "Our DFT code, r²SCAN single point with band energies (8 atoms, 160 k-points, bands at 4 k-points): 6 s on 4 vCPUs (AMD EPYC).", "Our DFT code, r²SCAN DFPT Γ-point phonons, permittivity and Born charges with their ground state (8 atoms, 100 k-points, further k-points of its own for the field's response): 11 s on 16 vCPUs (AMD EPYC).", "pydefect, finite-size charge corrections, 11 runs: 2 to 3 s each on 4 vCPUs (AMD EPYC), summing to 25 s.", "Its runs, timed or not, include those on the perfect crystal, and the semilocal search for the defect's structures."]}}